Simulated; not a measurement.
{"film": "amorphous In–Ga–Zn oxide (In:Ga:Zn = 4:2:3)", "defect": "none", "method": "Plane-wave PAW DFT in VASP 6.6.1, with the potentials In_d, Ga_d_GW, Zn, O and H, at 450 eV, in a periodic amorphous cell of about 72 metal atoms, made self-consistent at the one k-point (¼, ¼, ¼). Each run begins with a rough one in PBEsol, which in a charged cell gives a BRMIX warning, as it starts from neutral atoms. Every run is a single point at a structure that r²SCAN relaxed in our DFT code, in a cell that a learned potential had quenched. The O K edge is the absorption of X-rays by one O's 1s electron, in the dipole approximation, as the mean of three polarisations. The cell is made self-consistent, without spin, with a whole 1s electron or half of one taken from that O and from the cell, in the meta-GGA r²SCAN or LAK. With that density held, the empty levels are found at four special k-points. A line's energy is its level, plus the cost in total energy of the whole hole in the same functional, plus one constant for each method, which puts crystalline ZnO's highest peak at 537.6 eV, the median of seven published spectra, which span 1.1 eV. Lines are Gaussians, 1 eV wide at half height, and there are no vibrations or excitations of a second electron. Everything is for 528 to 548 eV. The edge is where the cross-section first reaches 0.25 Mb, the mean energy is weighted by it, and a peak is a maximum that stands out by 3% of the highest. An initial-state shift is the depth of r²SCAN's 1s level with no hole, less the mean in the perfect cell. The O were drawn at random. In, Ga and Zn count as bonded to O within 2.65, 2.35 and 2.5 Å, and to H within 2.45, 2.2 and 2.25, and H to O within 1.3.", "film's_making": "The film is modelled by 6 cubic, periodic and stoichiometric cells of 168 atoms, with no surface and no hydrogen of their own. A learned potential cooled each from a melt, at 10 K/ps from 1,900 to 700 K, at no pressure. 2 more of this film's cells were dropped for beginning to crystallise. r²SCAN relaxed the cells to zero pressure, though a cube keeps a shear stress of about 1 GPa, and aged them: it put a vacancy (neutral, and +2) or a proton at each O, or a hydride beside each metal atom, relaxed, undid that and relaxed again, and kept any form that was over 0.04 eV lower with no O–O or metal–metal bond. A wider search can still find lower ones. A sputtered or ALD film isn't made so, and its structure may differ.", "known_errors": "At three sites in r²SCAN with a whole hole, a 3×3×3 mesh in place of the four k-points changed the cross-section by 1% on average, and moved the edge and peaks by at most 0.1 eV, though a faint peak can come or go. No larger cell was tried, and no second code has repeated a spectrum.", "lab_check": "Six measured peaks of crystalline β-Ga₂O₃, In₂O₃ and Mg(OH)₂ were compared with our nearest ones. On the scale that we had fixed beforehand, from the highest peaks of ZnO and MgO, r²SCAN's with a whole hole were 1.0 eV off on average, or 30% of the peaks' spacing, which misses our bar of 15%. That matched different peaks of MgO, so after seeing the spectra we set the scale here on ZnO alone. On it the miss is 0.5 eV (15%) with a whole hole in either functional, which is no fresh test. Half a hole does as well on the oxides, but gives no separate first peak in the hydroxide. The heights weren't checked, and we found no measured spectrum of a film like these or of a defect.", "series": "O K edges: perfect cells of amorphous In–Ga–Zn oxide (In:Ga:Zn = 4:2:3)", "cell": {"name": "cell 6", "atoms": "In32 Ga16 Zn24 O96", "side_Å": 13.03, "film's_density_g/cm³": 6.04}, "atoms": [{"O": "atom 92", "neighbours_(and_how_many_O_each_metal_has)": "Ga at 1.91 Å (5 O), Ga at 2.13 Å (5 O), Ga at 2.23 Å (5 O), In at 2.25 Å (5 O)", "initial-state_shift_in_r²SCAN_eV": 0.32, "cross-section_in_Mb_at_every_0.5_eV_from_528_eV": {"r²SCAN, whole hole": "0.00 0.00 0.00 0.00 0.00 0.01 0.03 0.08 0.18 0.37 0.66 0.99 1.25 1.32 1.23 0.92 0.64 0.51 0.51 0.57 0.58 0.55 0.56 0.57 0.66 0.74 0.74 0.68 0.56 0.47 0.49 0.45 0.34 0.30 0.27 0.26 0.25 0.24 0.25 0.27 0.31"}, "peaks_in_eV_(and_Mb)": {"r²SCAN, whole hole": "534.5 (1.32), 540.7 (0.75)", "r²SCAN, half a hole": "534.9 (1.44), 537.4 (0.74), 540.9 (1.02)", "LAK, whole hole": "534.4 (1.25), 537.7 (0.57), 540.8 (0.70)"}, "edge_eV": {"r²SCAN, whole hole": 532.21, "r²SCAN, half a hole": 532.14, "LAK, whole hole": 532.13}, "mean_energy_eV": {"r²SCAN, whole hole": 538.36, "r²SCAN, half a hole": 538.64, "LAK, whole hole": 538.36}}, {"O": "atom 160", "neighbours_(and_how_many_O_each_metal_has)": "Ga at 1.82 Å (4 O), In at 2.06 Å (5 O), Zn at 2.11 Å (5 O)", "initial-state_shift_in_r²SCAN_eV": -0.46, "cross-section_in_Mb_at_every_0.5_eV_from_528_eV": {"r²SCAN, whole hole": "0.00 0.00 0.00 0.00 0.01 0.05 0.15 0.30 0.44 0.61 0.79 0.85 0.82 0.74 0.76 0.81 0.75 0.63 0.62 0.72 0.76 0.63 0.54 0.53 0.52 0.51 0.49 0.49 0.49 0.49 0.46 0.45 0.42 0.39 0.40 0.46 0.44 0.38 0.35 0.34 0.33"}, "peaks_in_eV_(and_Mb)": {"r²SCAN, whole hole": "533.6 (0.85), 535.5 (0.81), 537.8 (0.77), 545.7 (0.46)", "r²SCAN, half a hole": "533.8 (0.87), 535.4 (0.93), 537.6 (0.90), 545.4 (0.55)", "LAK, whole hole": "533.5 (0.82), 535.4 (0.78), 537.8 (0.75), 545.7 (0.45)"}, "edge_eV": {"r²SCAN, whole hole": 531.35, "r²SCAN, half a hole": 531.41, "LAK, whole hole": 531.28}, "mean_energy_eV": {"r²SCAN, whole hole": 538.61, "r²SCAN, half a hole": 538.88, "LAK, whole hole": 538.56}}, {"O": "atom 97", "neighbours_(and_how_many_O_each_metal_has)": "Ga at 1.83 Å (4 O), Zn at 1.96 Å (4 O), In at 2.10 Å (5 O)", "initial-state_shift_in_r²SCAN_eV": 0.14, "cross-section_in_Mb_at_every_0.5_eV_from_528_eV": {"r²SCAN, whole hole": "0.00 0.00 0.00 0.00 0.00 0.01 0.03 0.10 0.25 0.45 0.62 0.80 1.00 1.11 1.19 1.09 0.89 0.69 0.55 0.55 0.68 0.74 0.61 0.46 0.40 0.44 0.46 0.46 0.44 0.42 0.41 0.38 0.34 0.33 0.37 0.40 0.39 0.36 0.34 0.33 0.33"}, "peaks_in_eV_(and_Mb)": {"r²SCAN, whole hole": "535.0 (1.19), 538.4 (0.74), 541.1 (0.46), 545.5 (0.40)", "r²SCAN, half a hole": "535.3 (1.34), 538.2 (0.96), 540.8 (0.60), 545.1 (0.45)", "LAK, whole hole": "535.0 (1.14), 538.4 (0.70), 541.2 (0.45), 545.4 (0.39)"}, "edge_eV": {"r²SCAN, whole hole": 532.01, "r²SCAN, half a hole": 531.93, "LAK, whole hole": 531.98}, "mean_energy_eV": {"r²SCAN, whole hole": 538.48, "r²SCAN, half a hole": 538.75, "LAK, whole hole": 538.43}}, {"O": "atom 150", "neighbours_(and_how_many_O_each_metal_has)": "Ga at 1.80 Å (4 O), Zn at 2.08 Å (4 O), In at 2.12 Å (5 O)", "initial-state_shift_in_r²SCAN_eV": 0.25, "cross-section_in_Mb_at_every_0.5_eV_from_528_eV": {"r²SCAN, whole hole": "0.00 0.00 0.00 0.00 0.00 0.01 0.05 0.13 0.26 0.50 0.73 0.93 1.14 1.15 1.03 0.90 0.84 0.82 0.83 0.79 0.66 0.56 0.49 0.41 0.35 0.33 0.32 0.31 0.31 0.34 0.37 0.38 0.35 0.29 0.28 0.33 0.41 0.48 0.47 0.45 0.45"}, "peaks_in_eV_(and_Mb)": {"r²SCAN, whole hole": "534.2 (1.17), 543.4 (0.38), 546.6 (0.49)", "r²SCAN, half a hole": "534.7 (1.16), 537.1 (1.11), 543.1 (0.47)", "LAK, whole hole": "534.3 (1.13), 543.4 (0.37)"}, "edge_eV": {"r²SCAN, whole hole": 531.97, "r²SCAN, half a hole": 531.92, "LAK, whole hole": 531.91}, "mean_energy_eV": {"r²SCAN, whole hole": 538.38, "r²SCAN, half a hole": 538.58, "LAK, whole hole": 538.35}}, {"O": "atom 80", "neighbours_(and_how_many_O_each_metal_has)": "Ga at 1.87 Å (4 O), In at 2.13 Å (6 O), In at 2.16 Å (5 O)", "initial-state_shift_in_r²SCAN_eV": -0.01, "cross-section_in_Mb_at_every_0.5_eV_from_528_eV": {"r²SCAN, whole hole": "0.00 0.00 0.00 0.00 0.00 0.01 0.05 0.16 0.42 0.71 0.89 0.96 0.86 0.66 0.64 0.71 0.73 0.72 0.71 0.69 0.70 0.71 0.68 0.61 0.56 0.55 0.54 0.46 0.39 0.34 0.35 0.41 0.41 0.37 0.42 0.48 0.45 0.41 0.37 0.34 0.32"}, "peaks_in_eV_(and_Mb)": {"r²SCAN, whole hole": "533.5 (0.96), 536.0 (0.74), 543.7 (0.42), 545.5 (0.48)", "r²SCAN, half a hole": "533.6 (0.90), 535.5 (0.86), 538.4 (0.89), 540.6 (0.77), 543.2 (0.51), 545.3 (0.54)", "LAK, whole hole": "533.5 (0.93), 536.3 (0.69), 538.6 (0.67), 543.6 (0.41), 545.5 (0.47)"}, "edge_eV": {"r²SCAN, whole hole": 531.71, "r²SCAN, half a hole": 531.55, "LAK, whole hole": 531.65}, "mean_energy_eV": {"r²SCAN, whole hole": 538.64, "r²SCAN, half a hole": 538.87, "LAK, whole hole": 538.61}}, {"O": "atom 151", "neighbours_(and_how_many_O_each_metal_has)": "Ga at 1.86 Å (4 O), Ga at 1.88 Å (5 O), Zn at 2.04 Å (5 O), Ga at 2.31 Å (5 O)", "initial-state_shift_in_r²SCAN_eV": 0.23, "cross-section_in_Mb_at_every_0.5_eV_from_528_eV": {"r²SCAN, whole hole": "0.00 0.00 0.00 0.00 0.00 0.00 0.01 0.03 0.07 0.15 0.27 0.45 0.68 0.89 1.10 1.29 1.23 0.97 0.80 0.81 0.81 0.76 0.78 0.83 0.74 0.59 0.50 0.46 0.45 0.44 0.44 0.46 0.44 0.41 0.38 0.35 0.35 0.34 0.31 0.28 0.28"}, "peaks_in_eV_(and_Mb)": {"r²SCAN, whole hole": "535.6 (1.30), 539.5 (0.83)", "r²SCAN, half a hole": "535.9 (1.29), 539.6 (1.03)", "LAK, whole hole": "535.6 (1.29), 539.5 (0.80)"}, "edge_eV": {"r²SCAN, whole hole": 532.92, "r²SCAN, half a hole": 533.0, "LAK, whole hole": 532.85}, "mean_energy_eV": {"r²SCAN, whole hole": 538.94, "r²SCAN, half a hole": 539.37, "LAK, whole hole": 538.93}}, {"O": "atom 141", "neighbours_(and_how_many_O_each_metal_has)": "Zn at 1.87 Å (4 O), In at 2.04 Å (5 O), In at 2.12 Å (5 O)", "initial-state_shift_in_r²SCAN_eV": -0.35, "cross-section_in_Mb_at_every_0.5_eV_from_528_eV": {"r²SCAN, whole hole": "0.00 0.00 0.00 0.00 0.00 0.03 0.13 0.30 0.48 0.67 0.76 0.73 0.67 0.71 0.80 0.77 0.71 0.70 0.76 0.81 0.73 0.62 0.54 0.46 0.42 0.40 0.38 0.36 0.36 0.39 0.43 0.47 0.47 0.47 0.49 0.48 0.45 0.43 0.43 0.40 0.36"}, "peaks_in_eV_(and_Mb)": {"r²SCAN, whole hole": "533.0 (0.76), 535.1 (0.80), 537.4 (0.81), 545.2 (0.49)", "r²SCAN, half a hole": "535.0 (0.93), 537.6 (0.93), 545.0 (0.57)", "LAK, whole hole": "532.8 (0.73), 534.9 (0.79), 537.2 (0.79), 545.2 (0.49)"}, "edge_eV": {"r²SCAN, whole hole": 531.35, "r²SCAN, half a hole": 531.21, "LAK, whole hole": 531.22}, "mean_energy_eV": {"r²SCAN, whole hole": 538.73, "r²SCAN, half a hole": 538.91, "LAK, whole hole": 538.68}}, {"O": "atom 77", "neighbours_(and_how_many_O_each_metal_has)": "In at 2.06 Å (5 O), In at 2.17 Å (6 O), Zn at 2.17 Å (5 O), In at 2.18 Å (6 O)", "initial-state_shift_in_r²SCAN_eV": 0.03, "cross-section_in_Mb_at_every_0.5_eV_from_528_eV": {"r²SCAN, whole hole": "0.00 0.00 0.00 0.00 0.01 0.05 0.12 0.23 0.40 0.66 0.90 1.06 1.08 0.91 0.72 0.60 0.52 0.47 0.48 0.55 0.63 0.64 0.61 0.62 0.64 0.61 0.57 0.59 0.59 0.51 0.42 0.37 0.36 0.38 0.38 0.36 0.34 0.34 0.33 0.33 0.32"}, "peaks_in_eV_(and_Mb)": {"r²SCAN, whole hole": "533.8 (1.10), 538.3 (0.65), 540.0 (0.64)", "r²SCAN, half a hole": "533.8 (1.23), 539.6 (0.77), 541.7 (0.79)", "LAK, whole hole": "533.8 (1.10), 538.2 (0.62), 540.0 (0.62), 541.9 (0.58)"}, "edge_eV": {"r²SCAN, whole hole": 531.57, "r²SCAN, half a hole": 531.45, "LAK, whole hole": 531.53}, "mean_energy_eV": {"r²SCAN, whole hole": 538.48, "r²SCAN, half a hole": 538.64, "LAK, whole hole": 538.46}}], "mean_spectrum_of_those_atoms": {"cross-section_in_Mb_at_every_0.5_eV_from_528_eV": {"r²SCAN, whole hole": "0.00 0.00 0.00 0.00 0.00 0.02 0.07 0.17 0.31 0.52 0.70 0.85 0.94 0.94 0.94 0.89 0.79 0.69 0.66 0.69 0.69 0.65 0.60 0.56 0.54 0.52 0.50 0.48 0.45 0.43 0.42 0.42 0.39 0.37 0.37 0.39 0.39 0.37 0.36 0.34 0.34", "r²SCAN, half a hole": "0.00 0.00 0.00 0.00 0.02 0.05 0.10 0.20 0.33 0.47 0.61 0.77 0.88 0.98 1.04 1.02 0.92 0.83 0.83 0.86 0.86 0.80 0.73 0.70 0.69 0.67 0.65 0.61 0.57 0.55 0.54 0.50 0.45 0.44 0.46 0.46 0.45 0.42 0.40 0.39 0.39", "LAK, whole hole": "0.00 0.00 0.00 0.00 0.01 0.03 0.08 0.18 0.33 0.53 0.70 0.84 0.93 0.92 0.91 0.85 0.75 0.66 0.63 0.66 0.65 0.61 0.57 0.53 0.52 0.50 0.48 0.47 0.44 0.42 0.42 0.42 0.39 0.36 0.37 0.38 0.38 0.37 0.35 0.34 0.33"}, "peaks_in_eV_(and_Mb)": {"r²SCAN, whole hole": "534.2 (0.94), 537.8 (0.70)", "r²SCAN, half a hole": "535.1 (1.04), 537.7 (0.87)", "LAK, whole hole": "534.1 (0.93)"}, "edge_eV": {"r²SCAN, whole hole": 531.81, "r²SCAN, half a hole": 531.72, "LAK, whole hole": 531.75}, "mean_energy_eV": {"r²SCAN, whole hole": 538.58, "r²SCAN, half a hole": 538.83, "LAK, whole hole": 538.55}}, "run_times": ["r²SCAN ground state, with core levels and field gradients, in VASP (168 atoms): 496 s on 16 vCPUs (AMD EPYC).", "r²SCAN single point with a core hole, and its absorption at that density, in VASP, 8 runs (168 atoms): 1,502 to 3,102 s each on 16 vCPUs (AMD EPYC, Intel Xeon).", "r²SCAN single point with half a core hole, and its absorption at that density, in VASP, 8 runs (168 atoms): 1,889 to 3,095 s each on 16 vCPUs (AMD EPYC, Intel Xeon).", "LAK single point with a core hole, and its absorption at that density, in VASP, 8 runs (168 atoms): 2,143 to 4,659 s each on 16 vCPUs (AMD EPYC, Intel Xeon).", "LAK ground state, with core levels and field gradients, in VASP (168 atoms): 709 s on 16 vCPUs (Intel Xeon)."]}